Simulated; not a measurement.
{"formula": "BaSm2CoO5", "space_group": "Immm", "property": "electronic permittivity and Born charges", "method": {"name": "HSE06 perturbation theory, with the ions held, on the structure from r²SCAN+U (U = 2.3 eV on Co), in its magnetic order and averaged over that order's domains", "program": "our DFT code", "known_error": "In our tests of HSE06 on 15 magnetic insulators, beside four in which it gave no value or didn't finish, the electronic permittivity was typically 6% from the measured one, and no crystal's mean error was much over 10%, except in two compounds of Eu, whose values were 20 and 51% too high, but no tested crystal had 4f in the core."}, "notes": ["The indices and the reflectance, at normal incidence, hold well below the gap and above the vibrations, and the polarisability is by Clausius and Mossotti's relation. A single permittivity is a mean over directions, and the single index and the reflectance follow from the mean electronic permittivity. The principal indices are listed lowest first, and the birefringence is their spread.", "Tensors have x along a and y in the plane of a and b, and a Born tensor is that of the atom at its site's listed position, with a row for each direction of the field. An element's sites are numbered in the structure's order.", "The remaining notes are on the crystal's structure and ground state.", "Sm is calculated as trivalent, with its 4f electrons held in the core, so their moment and levels are left out. Its PAW file is pslibrary's, regenerated with an added f projector that was set by agreement with VASP.", "Sm's empty 4f level may really lie below the conduction band, and narrow the gap.", "In our tests on oxides, the gap in r²SCAN with a U missed measured ones by 0.5 eV on average, and was about as often too wide as too narrow.", "r²SCAN+U can choose the wrong magnetic order, or give one to a crystal that really has none."], "caution": "Some of these results are doubtful; see the notes after them.", "values": {"electronic_permittivity": 4.2, "refractive_index": 2.05, "principal_refractive_indices": [2.033, 2.056, 2.059], "birefringence": 0.025, "reflectance_below_the_gap": 0.118, "electronic_polarisability_Å3_per_formula_unit": 16.1, "electronic_permittivity_tensor": [[4.24, 0, 0], [0, 4.13, 0], [0, 0, 4.23]], "born_charges_e": [{"site": "Ba", "mean": 2.85, "tensor": [[2.74, 0, 0], [0, 3.19, 0], [0, 0, 2.61]]}, {"site": "Sm", "mean": 3.75, "tensor": [[3.7, 0, 0], [0, 3.65, 0], [0, 0, 3.91]]}, {"site": "Co", "mean": 2.0, "tensor": [[2.31, 0, 0], [0, 1.66, 0], [0, 0, 2.03]]}, {"site": "O1", "mean": -2.39, "tensor": [[-2.84, 0, 0], [0, -1.71, 0], [0, 0, -2.62]]}, {"site": "O2", "mean": -2.49, "tensor": [[-2.4, 0, 0], [0, -2.61, 0.42], [0, 0.44, -2.46]]}]}, "structure": {"cell": {"a": 3.79, "b": 5.889, "c": 11.718}, "sites": [["Ba", "2a", 0, 0, 0], ["Sm", "4j", 0.5, 0, 0.2969], ["Co", "2c", 0.5, 0.5, 0], ["O", "2d", 0.5, 0, 0.5], ["O", "8l", 0, 0.2421, 0.3523]], "relaxed_in": "r²SCAN+U (U = 2.3 eV on Co)", "starting_structure": "a measured one from the Crystallography Open Database"}, "ground_state": {"method": "r²SCAN+U", "program": "our DFT code", "energy_above_hull_meV_per_atom": 0, "magnetic_order_without_4f_moments": "antiferromagnetic"}, "notes_on_the_results": {"notes": ["The structure's stability wasn't tested in HSE06. In r²SCAN+U a vibration at Γ is imaginary, at 52i cm⁻¹."]}, "run_times": {"this_property": ["Our DFT code, HSE06 single point (18 atoms, 3×3×3 k-mesh, spin-polarised): 2.4 min on 16 vCPUs (Intel Xeon).", "Our DFT code, HSE06 DFPT permittivity and Born charges with their ground state (18 atoms, 3×3×3 k-mesh, spin-polarised): 8.1 min on 32 vCPUs (Intel Xeon).", "Together these used 4.9 vCPU-hours."]}}